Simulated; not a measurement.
{"formula": "ZnP2", "space_group": "P4_32_12", "property": "piezoelectric response", "method": {"name": "r²SCAN, from the Berry phases and stresses of strained cells, the Born charges and the vibrations at Γ, at 0 K", "program": "dft", "known_error": "In our tests of r²SCAN on three crystals like wurtzite, d₃₃ was 2 to 20% from the measured one, and a soft crystal's coefficients, or those whose electrons' and atoms' parts largely cancel, can be much further off."}, "notes": ["The coefficients are the independent ones of one domain, in Voigt's notation, with x along a and y in the plane of a and b. e is for a held strain, and d for a free crystal.", "The remaining notes are on the crystal's structure and ground state.", "The gap in r²SCAN is typically 20 to 30% too narrow, by our tests."], "caution": "Some of these results are doubtful; see the notes after them.", "structure": {"cell": {"a": 5.059, "c": 18.43}, "sites": [["Zn", "8b", 0.1373, 0.3456, 0.1991], ["P", "8b", 0.0087, 0.0178, 0.374], ["P", "8b", 0.1808, 0.6967, 0.441]], "relaxed_in": "r²SCAN", "starting_structure": "a measured one from the Crystallography Open Database"}, "values": {"largest_longitudinal_e_C_per_m2": 0.0, "largest_longitudinal_d_pC_per_N": 0.0, "largest_shear_d_pC_per_N": 0.2, "size_of_hydrostatic_d_pC_per_N": 0.0, "largest_longitudinal_g_mV_m_per_N": 0.0, "largest_thickness_coupling_k2_percent": 0.0, "largest_shear_thickness_coupling_k2_percent": 0.0, "largest_clamped_film_e31f_C_per_m2": 0.01, "largest_harvesting_figure_GPa": 0.0, "e_C_per_m2": {"e14": 0.01}, "d_pC_per_N": {"d14": 0.2}, "elastic_constants_GPa": {"C11": 126, "C12": 56.4, "C13": 49.3, "C33": 135, "C44": 49.0, "C66": 67.0}}, "measured": ["Measured: C11 102.1 GPa (single crystal, ultrasonic velocities).", "Measured: C12 30.8 GPa (by ultrasound, on a single crystal).", "Measured: C12 30.76 GPa (single crystal, ultrasonic velocities).", "Measured: C33 115.7 GPa (single crystal, ultrasonic velocities).", "Measured: C33 115.7 GPa (by ultrasound, on a single crystal).", "Measured: C44 42.85 GPa (single crystal, ultrasonic velocities).", "Measured: C44 42.9 GPa (by ultrasound, on a single crystal).", "Measured: C66 52.1 GPa (by ultrasound, on a single crystal).", "Measured: C66 52.08 GPa (single crystal, ultrasonic velocities)."], "ground_state": {"method": "r²SCAN", "program": "dft", "energy_above_hull_meV_per_atom": 0, "magnetic_order": "none"}, "notes_on_the_results": {"notes": ["Its symmetry allows a shear response alone, and no longitudinal one. Of e₁₄, −0.04 comes from the electrons with the atoms held, and +0.05 from the atoms' shifts.", "A plate's most nearly longitudinal thickness vibration has a coupling k² of under 0.1%, however the plate is cut. A shear thickness vibration's k² is under 0.1% in any cut.", "In a film that its substrate holds in the plane, the transverse coefficient e₃₁,f, which is the charge on its faces for a stretch in the plane, is up to 0.01 C/m² in size, with the film's normal along (x, y, z) = (0.39, 0.91, 0.12). The harvesting figure e₃₁,f²/ε is under 0.1 GPa.", "The largest shear coefficient of any cut is 0.2 pC/N in size, with the field along any direction normal to c, and the shear in the plane normal to the field. The crystal isn't polar, so an equal pressure on all sides gives no polarisation.", "No total e here reaches 0.1 C/m², and two programs' values can differ by 0.02 C/m², so e and the figures that follow from it are rough."]}, "run_times": {"this_property": ["r²SCAN DFPT Γ-point phonons, permittivity and Born charges with their ground state (24 atoms, 32 k-points, 400-point k-mesh for the field's response in a reduced basis): 9.2 min on 16 vCPUs (Intel Xeon).", "r²SCAN single point with Berry-phase polarisation (24 atoms, 98 k-points): 2.3 min on 4 vCPUs (Intel Xeon).", "r²SCAN single point with Berry-phase polarisation, 4 runs (24 atoms, 98 k-points): 52 s to 2.1 min each on 16 vCPUs, summing to 5.7 min.", "Together these used 4.1 vCPU-hours."]}}